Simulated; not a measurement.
{"formula": "Cu2ScGaO4", "space_group": "P-3m1", "property": "point defect", "of": {"defect": "Sc on Ga's site"}, "method": {"name": "DD-RSH-CAM supercell at one k-point, with the atoms held where r²SCAN left them after a search in PBEsol, and corrected for its size", "program": "VASP 6.6.1, with our DFT code for the band gap and the permittivities, and pydefect 0.10.1 for the correction"}, "notes": ["Charges from +2 to −2 were calculated, in a supercell of 96 atoms whose images lie 10.7 Å apart. There, at one mean-value k-point, away from Γ, VASP relaxed 15 defect structures with PBEsol, and then, with r²SCAN, the best at each charge that the defect held. A relaxation stops, often at its first step in the second functional, once it is predicted to gain under 4 meV more in the first or 8 meV in the second, and that gain is counted. One that runs out of steps may have up to 50 meV left. The size correction (after Kumagai and Oba) uses a static permittivity of 7.4 to 13.1 by axis.", "Where Sc has a partly filled d or f shell, its levels are less sure, since its structures and spins come from semilocal functionals, and a hybrid too can misplace such a shell.", "An electron that might trap itself beside it wasn't sought. Only the nearest neighbours are listed, so longer bonds may be left out.", "The remaining notes are on the crystal's structure and ground state.", "r²SCAN binds monovalent Cu in oxides too weakly against divalent Cu and the metal, by about 0.1 eV for each Cu atom in our test against measurement. So it makes Cu₂O unstable against CuO and Cu, though the real one is stable.", "r²SCAN puts Cu's and Ag's filled d levels too high, so such a compound's gap is typically 0.8 to 1.5 eV too narrow, and can close."], "values": {"host_band_gap_eV": 3.27, "stable_charges": [0], "transition_levels": []}, "structure": {"cell": {"a": 3.092, "c": 11.411}, "sites": [["Cu", "2d", "1/3", "2/3", 0.2538], ["Sc", "1a", 0, 0, 0], ["Ga", "1b", 0, 0, 0.5], ["O", "2d", "1/3", "2/3", 0.0937], ["O", "2d", "1/3", "2/3", 0.4154]], "relaxed_in": "r²SCAN", "starting_structure": "a calculated one from the Open Quantum Materials Database"}, "ground_state": {"method": "r²SCAN", "program": "our DFT code", "energy_above_hull_meV_per_atom": 38, "magnetic_order": "none"}, "notes_on_the_results": {"notes": ["VASP then ran DD-RSH-CAM on one of the defect's structures and on the perfect cell, with the atoms held. Those are the states that were stable in r²SCAN or might become so, with any other spin that lay lowest in PBEsol but that neither of the two could hold, and the hybrid hasn't tested any other charge. The valence-band top is the perfect cell's highest level, moved by r²SCAN's step from its k-point to the true top, and the gap of 3.3 eV is DD-RSH-CAM's by our DFT code. DD-RSH-CAM's share of exact exchange falls from 100% at short range to 18% at long range, which is the inverse of the crystal's electronic permittivity, and is half way between at 0.3 Å. In our tests DD-RSH-CAM gives Cu₂O its measured gap, but makes those of CuCl, CuBr and CuI 0.5 to 0.8 eV too wide.", "The defect is neutral at every Fermi level, with no level found in the gap. No positive state was found to be stable in the gap. No negative state was found to be stable in the gap.", "Counting from the valence-band top, the study from r²SCAN's energies, in HSE06's gap of 2.5 eV, has no level in the gap.", "At a charge of 0, it has 6 O at 2.13 Å, where Ga had 6 O at 2.03 Å."], "on_the_method": {"known_error": "This sort of defect wasn't checked systematically, but donors' levels deeper than 0.1 eV were 0.4 eV from measured ones on average, and anion vacancies' 0.2 eV."}}, "run_times": {"this_property": ["Our DFT code, r²SCAN DFPT permittivity and Born charges with their ground state (8 atoms, 225 k-points, further k-points of its own for the field's response): 8 s on 16 vCPUs (AMD EPYC).", "Our DFT code, RPA@r²SCAN dielectric matrix at one q-point with its ground state (8 atoms, 9 k-points, 848 empty bands, 150 eV screening cutoff): 19 s on 4 vCPUs (Intel Xeon).", "Our DFT code, DD-RSH-CAM single point (8 atoms, 225 k-points): 43 s on 16 vCPUs (Intel Xeon).", "Our DFT code, DD-RSH-CAM's screened stand-in single point with band energies (8 atoms, 225 k-points, bands at 3 k-points): 63 s on 16 vCPUs (Intel Xeon).", "Our DFT code, r²SCAN single point (8 atoms, 144 k-points): 5 s on 4 vCPUs (AMD EPYC).", "Our DFT code, HSE06 single point with band energies (8 atoms, 225 k-points, bands at 3 k-points): 69 s on 16 vCPUs (AMD EPYC).", "Our DFT code, r²SCAN single point with band energies (8 atoms, 225 k-points, bands at 4 k-points): 9 s on 4 vCPUs (AMD EPYC).", "Our DFT code, r²SCAN DFPT Γ-point phonons, permittivity and Born charges with their ground state (8 atoms, 225 k-points, further k-points of its own for the field's response): 17 s on 16 vCPUs (AMD EPYC).", "pydefect, finite-size charge corrections, 13 runs: 2 to 3 s each on 4 vCPUs, summing to 32 s.", "Its runs, timed or not, include those on the perfect crystal, and the semilocal search for the defect's structures."]}}